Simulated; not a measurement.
{"formula": "Ca2Zn6Al", "space_group": "P-3m1", "property": "electric field gradients and quadrupole couplings", "method": {"name": "r²SCAN", "program": "dft", "known_error": "In our tests on 74 crystals, 83 quadrupole couplings of various elements lay typically 10% from the measured ones, and within 25% four times in five, though small ones can be far off."}, "notes": ["The gradients are for atoms at rest. Vzz is the tensor's principal value of largest size. A coupling is the size of eQVzz/h, for the isotope's tabulated quadrupole moment Q (Stone, IAEA, INDC(NDS)-0833, 2021)."], "caution": "Some of these results are doubtful; see the notes after them.", "values": {"sites": {"Ca": {"Vzz_1e21_V_per_m2": 0.18, "asymmetry": 0.0, "isotope": "43Ca", "quadrupole_coupling_size_MHz": 0.174, "highest_NQR_line_MHz": 0.037}, "Zn": {"Vzz_1e21_V_per_m2": -1.85, "asymmetry": 0.22, "isotope": "67Zn", "quadrupole_coupling_size_MHz": 5.46, "highest_NQR_line_MHz": 1.62}, "Al": {"Vzz_1e21_V_per_m2": 0.49, "asymmetry": 0.0, "Vzz_axis": "along c", "isotope": "27Al", "quadrupole_coupling_size_MHz": 1.73, "highest_NQR_line_MHz": 0.519}}}, "structure": {"cell": {"a": 5.653, "c": 6.005}, "sites": [["Ca", "2d", "1/3", "2/3", 0.1406], ["Zn", "6i", 0.1769, 0.8231, 0.6569], ["Al", "1a", 0, 0, 0]], "relaxed_in": "r²SCAN", "starting_structure": "a calculated one from the Alexandria database"}, "ground_state": {"method": "r²SCAN", "program": "dft", "energy_above_hull_meV_per_atom": 44, "magnetic_order": "none"}, "notes_on_the_results": {"notes": ["At Al, a coarser mesh of k-points changes the gradient by 8%.", "By Löwdin's projections, Al's p orbital along the axis of Vzz holds 1.09 electrons, and the two across it 1.13 each on average. These counts move charge from anions to cations, so they compare only between sites with like neighbours, and to about 0.03 electron. In our tests an imbalance of under 0.2 electron followed the gradient poorly.", "At Ca and Zn, a coarser mesh of k-points may change the gradient by up to a quarter, or by 0.04 × 10²¹ V/m² where it is small."]}, "run_times": {"this_property": ["r²SCAN single point with electric field gradients, 2 runs (9 atoms): 10 s (11×11×11 k-mesh) and 14 s (3,087 k-points) on 16 vCPUs (AMD EPYC).", "r²SCAN single point (9 atoms, 675 k-points): 22 s on 4 vCPUs (AMD EPYC).", "Together these used 7.9 vCPU-minutes."]}}